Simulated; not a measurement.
{"molecule": "Ni(NH2)2", "what": "The cross section and rate for the ionisation of diamidonickel by electrons, with its polarisability, in the gas", "formula": "H4N2Ni", "ligands": {"NH2": "amido"}, "about": "Each species is calculated as one molecule in vacuum, in its lowest form found. Molecules are chosen to fill series, and some have never been made.", "series": ["The ions of M(NH2)2, in the gas", "The ions of Ni(NH2)X, in the gas", "The ions of NiX2, in the gas", "The ions of NiF₂₋ₙ(NH2)ₙ, in the gas", "The ions of NiCl₂₋ₙ(NH2)ₙ, in the gas", "The ions of NiBr₂₋ₙ(NH2)ₙ, in the gas", "The ions of NiI₂₋ₙ(NH2)ₙ, in the gas"], "method": {"structure": "The lowest form found of the neutral, a triplet, from starts that the learned potential OrbMol-v2 proposed. It was relaxed in ωB97X-D3(BJ), in PySCF.", "cross_section": "The binary-encounter-Bethe (BEB) model of Kim and Rudd (Phys. Rev. A 50, 3954), a formula with no fitted constant, on the binding and kinetic energies of Hartree–Fock orbitals from PySCF 2.15.1. Those are in def2-TZVP. The level with the largest share (61%) of the orbital that ωB97X-D3(BJ)'s ion lacks is moved to ωB97M-V's vertical ionisation energy, as is any that lies above that, and the others keep Hartree–Fock's energies, which are often too deep. The rates depend strongly on those levels, so they're rougher than the peak. It's the total over all the ions that a collision gives, but leaves out excitation followed by autoionisation. Orbitals of like energies are listed together. Atoms beyond Ne have that basis uncontracted, and SBKJC core potentials, after Huo and Kim (Chem. Phys. Lett. 319, 576). Ionisation from those cores is left out.", "on_G₀W₀'s_levels": "The same sum, on ωB97X-D3(BJ)'s orbitals in that basis, with their binding energies from PySCF's G₀W₀ (density-fitted, by analytic continuation), and with no level moved. Each estimates a band of the photoelectron spectrum, without spin–orbit coupling, though beyond about 20 eV a real band often breaks up into satellites. Levels that DFT puts deeper than 40 eV only keep DFT's energies, and are marked so. A level's make-up is Löwdin's, in the free atoms' orbitals. Each spin has levels of its own, which only roughly stand for the ion's multiplets.", "dipole_and_polarisability": "ωB97M-V without its VV10 term, in PySCF, with all electrons in x2c-TZVPPall and diffuse functions. The polarisability is the electronic part alone, from the dipole in small static fields."}, "checks_against_measurements": ["On 1 measured peak cross section of a transition metal's compound, BEB on Hartree–Fock's levels is off by 0.30 Å² (2.0%), but that is too few to judge. BEB on G₀W₀'s levels is off by 9.7%.", "The rates, and the cross sections away from the peak, aren't checked.", "On 23 measured first photoelectron bands of transition metals' compounds (mostly closed shells), G₀W₀ is off by a mean of 0.25 eV (2.6%) and at most 0.7 eV, which passes the limit of 5% that was set beforehand. Their deeper levels aren't checked.", "On 16 measured polarisabilities (of hydrides, halides, three metallocenes and OsO4), ωB97M-V is off by a mean of 0.31 Å³ (3.6%), which passes the limit of 6% that was set beforehand, as do its trends. It had no case like this one, so this counts as unchecked."], "doubts": ["Some of these results are doubtful; see the notes after them."], "vertical_ionisation_energy_eV": {"ωB97M-V": 8.38, "PBE0-D3(BJ)": 8.22, "r²SCAN-D4": 8.05, "B2GP-PLYP-D3(BJ)": 8.63, "CCSD(T)": 8.37}, "Hartree–Fock_orbitals_[binding_eV,kinetic_eV,electrons]": [[9.6, 52.5, 1, "moved to the ionisation energy"], [9.8, 37.1, 1], [10.0, 42.1, 1], [10.3, 38.4, 1], [13.2, 74.5, 1], [13.3, 44.4, 2], [13.4, 111.3, 1], [15.3, 120.5, 1], [15.8, 72.2, 1], [16.4, 239.7, 1], [16.5, 34.5, 2], [17.4, 158.2, 1], [18.1, 157.3, 1], [18.7, 237.3, 2], [19.5, 211.8, 1], [20.3, 215.2, 1], [20.6, 247.4, 1], [29.2, 50.9, 4], [85.9, 125.8, 3], [92.9, 127.6, 3], [132.5, 66.3, 1], [138.4, 67.0, 1], [421.6, 601.9, 4]], "BEB_cross_section_Å²": {"10 eV": 0.128, "12 eV": 0.603, "15 eV": 1.44, "20 eV": 3.01, "30 eV": 5.33, "50 eV": 7.48, "70 eV": 8.1, "100 eV": 8.14, "200 eV": 6.95, "500 eV": 4.45, "1000 eV": 2.82}, "its_peak": {"eV": 84, "Å²": 8.19}, "BEB_rate_coefficient_for_Maxwellian_electrons_m³_per_s": {"kT = 2 eV": {"value": 2.9e-16, "with_the_methods'_highest_and_lowest_ionisation_energies": [2.7e-16, 3.2e-16]}, "kT = 3 eV": {"value": 2e-15, "with_the_methods'_highest_and_lowest_ionisation_energies": [1.9e-15, 2.1e-15]}, "kT = 5 eV": {"value": 1.2e-14, "with_the_methods'_highest_and_lowest_ionisation_energies": [1.1e-14, 1.2e-14]}, "kT = 10 eV": {"value": 5.6e-14, "with_the_methods'_highest_and_lowest_ionisation_energies": [5.5e-14, 5.7e-14]}}, "on_G₀W₀'s_levels": {"G₀W₀_levels_[binding_eV,kinetic_eV,electrons,make-up]": [[8.6, 77.7, 1, "90% N 2p"], [8.7, 37.9, 1, "98% N 2p"], [9.7, 40.2, 1, "99% N 2p"], [9.7, 81.4, 1, "69% N 2p, 30% Ni 3d"], [9.8, 202.2, 1, "82% Ni 3d"], [10.3, 237.4, 1, "100% Ni 3d"], [10.6, 144.1, 1, "48% Ni 3d, 25% Ni 4s"], [10.9, 225.1, 1, "89% Ni 3d"], [11.9, 231.3, 2, "92% Ni 3d"], [12.2, 227.0, 1, "91% Ni 3d"], [12.4, 46.2, 2, "84% N 2p"], [13.0, 220.7, 1, "90% Ni 3d"], [14.4, 75.5, 1, "61% N 2p, 24% Ni 3d"], [15.2, 132.7, 1, "51% Ni 3d, 40% N 2p"], [15.8, 35.6, 2, "65% N 2p, 33% H 1s"], [15.9, 51.3, 1, "60% N 2p, 28% H 1s"], [16.0, 60.7, 1, "57% N 2p, 26% H 1s"], [25.5, 51.4, 4, "64% N 2s, 30% H 1s"], [73.8, 125.4, 3, "100% Ni 3p", "DFT's"], [76.4, 126.5, 3, "100% Ni 3p", "DFT's"], [114.8, 66.0, 1, "99% Ni 3s", "DFT's"], [117.3, 66.4, 1, "99% Ni 3s", "DFT's"], [390.9, 601.4, 4, "100% N 1s", "DFT's"]], "BEB_cross_section_Å²": {"10 eV": 0.221, "12 eV": 0.796, "15 eV": 1.9, "20 eV": 3.84, "30 eV": 6.51, "50 eV": 8.93, "70 eV": 9.65, "100 eV": 9.73, "200 eV": 8.41, "500 eV": 5.44, "1000 eV": 3.47}, "its_peak": {"eV": 88, "Å²": 9.78}, "BEB_rate_coefficient_for_Maxwellian_electrons_m³_per_s": {"kT = 2 eV": 3.9e-16, "kT = 3 eV": 2.7e-15, "kT = 5 eV": 1.5e-14, "kT = 10 eV": 6.9e-14}, "agreement": "Its first level, at 8.56 eV, is 2% above ωB97M-V's vertical ionisation energy without its spin–orbit shift. Its peak is 19% above that on Hartree–Fock's levels, and its rate at kT = 3 eV is 32% above theirs."}, "in_ωB97M-V": {"dipole_moment_D": 0.0, "mean_polarisability_Å³": 7.8}, "atoms_in_ωB97X-D3(BJ)_Å": "Ni 0.000 0.000 0.000; N -1.229 -1.088 -0.720; H -1.971 -0.806 -1.343; H -1.292 -2.084 -0.566; N 1.231 1.085 0.722; H 1.973 0.797 1.342; H 1.296 2.081 0.573", "notes_on_the_results": {"doubts": ["In ωB97M-V, Ni(NH2)2⁺ at the neutral's structure is a mixture of spins (⟨S²⟩ is 1.53, against 0.75 for a pure doublet), and no energy is corrected for that."]}, "run_times": ["ωB97X-D3(BJ) relaxations of a neutral species, with its vibrations, and its single points in four functionals and with spin–orbit coupling, and its ions at that structure, its Hartree–Fock orbitals and its dipole in small fields, in PySCF (7 atoms): 917 s on 4 vCPUs (Intel Xeon).", "ωB97X-D3(BJ) single points of a neutral and its cation, with the neutral's Hartree–Fock orbitals and G0W0 levels, in PySCF (7 atoms): 57 s on 4 vCPUs (Intel Xeon)."]}